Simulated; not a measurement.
{"formula": "CsRbGa3", "space_group": "I4/mmm", "property": "refractive index and optical absorption", "method": {"name": "r²SCAN by independent particles, moved to HSE06's gap, without excitons, local fields, phonons or spin–orbit coupling", "program": "dft", "known_error": "In our tests on 54 crystals with direct gaps over 1.2 eV, it missed the refractive index measured below the gap by 3% on average, while Abbe numbers were about a quarter too high, and absorption near the edge was often only half the measured."}, "notes": ["Coordinates of k are in the reciprocal axes of the conventional cell."], "caution": "Some of these results are doubtful; see the notes after them.", "structure": {"cell": {"a": 6.192, "c": 16.038}, "sites": [["Cs", "4d", 0, 0.5, 0.25], ["Rb", "4e", 0, 0, 0.3926], ["Ga", "4e", 0, 0, 0.1265], ["Ga", "8i", 0.2937, 0, 0]], "relaxed_in": "r²SCAN", "starting_structure": "a calculated one from the Open Quantum Materials Database"}, "values": {"refractive_index_at_long_wavelengths": 3.87, "electronic_permittivity": 15.0, "refractive_index_at_589_nm": 4.94, "refractive_index_at_589_nm_by_polarisation": {"across c": 5.26, "along c": 4.27}, "birefringence_at_long_wavelengths": 0.425, "birefringence_at_589_nm": 0.998, "abbe_number": null, "onset_of_direct_absorption_at_1_per_μm_eV": 1.1, "onset_above_band_gap_eV": 0.85, "onset_of_direct_absorption_at_10_per_μm_eV": 1.31, "direct_absorption_at_589_nm_per_μm": 51, "efficiency_of_an_ideal_solar_cell_0.5_μm_thick_by_direct_absorption_percent": 1.7}, "ground_state": {"method": "r²SCAN", "program": "dft", "energy_above_hull_meV_per_atom": 5, "magnetic_order": "none"}, "notes_on_the_results": {"notes": ["Every transition is moved up by 0.29 eV, which makes the least direct gap 0.45 eV, as in HSE06. The band gap in HSE06 is 0.25 eV, and without phonons nothing is absorbed between the two.", "The transition across r²SCAN's least direct gap, at the zone-boundary point k = (0.5, 0.5, 0), is forbidden or nearly so: its Kane energy 2|p|²/m is under 0.01 eV. The first transition at that point whose mean Kane energy is 1 eV or more lies 0.74 eV higher.", "Direct absorption that is under 1 per μm, but can still matter in a thick piece, begins at the least direct gap of 0.45 eV.", "Some polarisation reaches 1 per μm at 0.93 eV, and at 1.16 eV all of them do, a spread of 0.24 eV. By axis, it is first reached at 1.16 eV across c and 0.93 eV along c.", "Up to 7 eV, the mean ε₂, smoothed by 0.1 eV, has a peak of 28 at 2.4 eV.", "Light of 589 nm lies above the direct gap, so the index there is the real part of a complex one, which we haven't tested and which can change fast with the wavelength. The mean index doesn't rise from 656 nm to 486, where it is 5.03 and 3.42, so it has no Abbe number.", "Sunlight (AM1.5G) offers 69.0 mA/cm² above the band gap of 0.25 eV, of which a film 500 nm thick on a mirror, with no reflection at its front, absorbs 47.4 by direct transitions. With only the radiative loss of a perfect absorber with that gap, a film's efficiency would be 1.7%. That is as uncertain as the absorption near the edge.", "The shift exceeds the gap that it corrects, so the strength of the absorption near the edge is uncertain.", "The onsets share the error of HSE06's gap. In our tests on 27 semiconductors to which it gave under 1 eV, HSE06 missed the measured gap by 0.2 eV on average.", "The remaining notes are on the crystal's structure and ground state.", "In r²SCAN, a gap as narrow as this crystal's is often half the real one, or less."]}, "run_times": {"this_property": ["HSE06 single point with band energies, 2 runs (10 atoms, 75 k-points): 41 s (bands at 3 k-points) and 44 s (bands at 4 k-points) on 16 vCPUs (Intel Xeon).", "r²SCAN single point with independent-particle optics (10 atoms, 147 k-points, 111 bands, k·p interpolation between the k-points): 54 s on 4 vCPUs (Intel Xeon).", "r²SCAN single point with independent-particle optics (10 atoms, 147 k-points, 1 k-point for the optics, 14 empty bands): 20 s on 4 vCPUs (Intel Xeon).", "Together these used 28 vCPU-minutes."]}}